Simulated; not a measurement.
{"formula": "TlBiVBr6", "space_group": "P-31c", "property": "band gap", "method": {"name": "HSE06, without phonons or spin–orbit coupling, but for the values that name the coupling", "program": "dft", "known_error": "In our tests on 44 magnetic insulators of 3d metals, HSE06 missed the measured gap, mostly an edge of absorption, by 0.7 eV on average, and was usually too wide."}, "notes": ["Whether the gap is direct is judged in the zone of the magnetic cell, which is twice as large as the crystal's primitive cell and folds its bands.", "Excitations within a partly filled d shell can absorb light far below this gap.", "That is with the moments along c, and is only an estimate, since a magnet's band edges may be other states in the two methods.", "The remaining notes are on the crystal's structure and ground state.", "r²SCAN+U+rVV10 can choose the wrong magnetic order, or give one to a crystal that really has none."], "caution": "The crystal's structure or ground state is in some doubt; see the notes after the results.", "values": {"band_gap_eV": 2.99, "gap_type": "indirect", "least_direct_gap_eV": 3.04, "band_gap_with_spin_orbit_eV": 2.05, "sizes_of_the_largest_moments_within_atomic_spheres_μB": {"V": 2.6}}, "structure": {"cell": {"a": 7.139, "c": 13.904}, "sites": [["Tl", "2b", 0, 0, 0], ["Bi", "2c", "1/3", "2/3", 0.25], ["V", "2d", "2/3", "1/3", 0.25], ["Br", "12i", 0.0224, 0.3808, 0.6359]], "relaxed_in": "r²SCAN+U+rVV10 (U = 1 eV on V)", "starting_structure": "a calculated one from the Alexandria database"}, "ground_state": {"method": "r²SCAN+U+rVV10", "program": "dft", "energy_above_hull_meV_per_atom": 42, "band_gap_eV": 2.37, "band_gap_with_spin_orbit_eV": 1.44, "magnetic_order": "antiferromagnetic", "kind_of_order_is_decided_in_this_method": false}, "notes_on_the_results": {"notes": ["The gap with spin–orbit coupling is HSE06's, less the 0.94 eV that the coupling takes from the gap in r²SCAN+U+rVV10 on this structure.", "The remaining notes are on the crystal's structure and ground state.", "The magnetic order is undecided, since the lowest states are too close to rank with confidence. The spins lie 7.1 Å or more apart and hardly couple, so they would be paramagnetic at all but the lowest temperatures.", "The gap depends on the order: in r²SCAN+U+rVV10 and on the same k-points, another state, with a net moment of 3.0 μB per formula unit, has a gap that is 0.06 eV narrower.", "The ground state's band edges weren't searched for again with spin–orbit coupling, so its gap with that may be too wide."]}, "run_times": {"this_property": ["HSE06 single point with band energies (36 atoms, 4 k-points, bands at 8 k-points, spin-polarised): 4.2 min on 32 vCPUs (Intel Xeon)."]}}